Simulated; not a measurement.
{"formula": "La2GeBr2", "space_group": "P-3m1", "property": "one free layer's structure and bands, and the energy to peel it off the crystal", "method": {"name": "r²SCAN+rVV10, with HSE06 for the gap that is marked so", "program": "dft", "known_error": "In our tests its exfoliation energies lay within the wide scatter of measurements for three crystals and 35% under the one measurement for a fourth, the gaps of 11 monolayers were on average a fifth narrower than tunnelling spectra give on a substrate (which itself narrows them), and the ionisation energies of three dichalcogenides were within 0.15 eV of the usual values on a substrate, so that with the narrow gaps their affinities came out 0.4 to 0.6 eV too large, while wide-gap BN's ionisation energy was 1.5 eV too small. Those tests were all without HSE06."}, "notes": ["The layer's values leave out spin–orbit coupling.", "The shortest contact between the crystal's layers is Br–Br.", "The layer was relaxed with about 14 Å of vacuum between its images, keeping its symmetry, and wasn't tested for distortions or unstable vibrations. Its cell is converged to about 0.3% by its stress, with any steps made between relaxations in fixed cells.", "The space group and the ground state are the bulk crystal's, as are the sizes of the errors in the later notes, though their warnings about the method hold for the layer too."], "caution": "Some of these results are doubtful; see the notes after them.", "structure": {"free_layer": {"layer_group_in_its_standard_setting": "p-3m1", "cell": {"a": 4.401, "b": 4.401, "gamma": 120.0}, "columns": ["element", "x", "y", "height_Å"], "atoms": [["La", 0.3333, 0.6667, -1.706], ["La", 0.6667, 0.3333, 1.706], ["Ge", 0.0, 0.0, 0.0], ["Br", 0.6667, 0.3333, -3.482], ["Br", 0.3333, 0.6667, 3.482]], "relaxed_in": "r²SCAN+rVV10"}, "bulk_crystal": {"cell": {"a": 4.416, "c": 9.852}, "sites": [["La", "2d", "1/3", "2/3", 0.1728], ["Ge", "1a", 0, 0, 0], ["Br", "2d", "1/3", "2/3", 0.6493]], "relaxed_in": "r²SCAN+rVV10", "starting_structure": "a calculated one, made by putting other elements into a structure from the Materials Project or the Crystallography Open Database and relaxing it with the learned potential PET-OMat"}}, "values": {"exfoliation_energy_meV_per_Å2": 12.5, "exfoliation_energy_meV_per_atom": 42, "layer_band_gap_eV": 0.65, "layer_gap_is_direct": null, "layer_least_direct_gap_eV": 0.69, "layer_least_direct_gap_at": "M", "layer_band_gap_hse06_eV": 0.77, "layer_ionisation_energy_eV": 4.91, "layer_electron_affinity_eV": 4.25, "layer_magnetic_order": "none", "layer_thickness_between_outermost_nuclei_Å": 6.96, "layer_strain_when_freed_percent": -0.3, "layer_spacing_in_the_crystal_Å": 9.85, "shortest_contact_between_layers_Å": 3.89}, "ground_state": {"method": "r²SCAN+rVV10", "program": "dft", "energy_above_hull_meV_per_atom": 0, "magnetic_order": "none"}, "notes_on_the_results": {"notes": ["The layer's gap comes out indirect, with its valence top at Γ and its conduction bottom at M, but by under 0.1 eV, too little for the method to settle.", "In HSE06, by the DFT code, at the same positions and without spin–orbit coupling, the layer's gap is 0.77 eV, indirect by 0.10 eV. The crystal's gap in HSE06 is 0.68 eV.", "The remaining notes are on the crystal's structure and ground state.", "At its size, the gap in r²SCAN+rVV10 is typically 20 to 40% too narrow, by our tests, and can be under half the real one."]}, "run_times": {"this_property": ["r²SCAN+rVV10 single point, 7 runs (5 atoms): from 4 s to 11 s (both of those: 196 k-points) on 4 vCPUs (AMD EPYC), summing to 48 s.", "r²SCAN+rVV10 relaxation in a fixed cell, 3 runs (5 atoms, 49 k-points, cell with vacuum, 5 steps): 7 to 9 s each on 4 vCPUs (AMD EPYC), summing to 23 s.", "r²SCAN+rVV10 single point with band energies, 2 runs (5 atoms, 49 k-points, cell with vacuum): 6 s (bands at 33 k-points) and 10 s (bands at 72 k-points) on 4 vCPUs (AMD EPYC).", "HSE06 single point with band energies, 2 runs (5 atoms): 13 s (108 k-points, bands at 3 k-points) and 16 s (72 k-points, bands at 1 k-point, cell with vacuum) on 16 vCPUs (AMD EPYC).", "Together these used 14 vCPU-minutes."]}}